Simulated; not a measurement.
{"formula": "Ga2Te5", "space_group": "C2/m", "property": "shifts of the vibrations at Γ with pressure", "method": {"name": "harmonic modes at Γ, from force constants by displacements in r²SCAN+rVV10, in cells with 2% less and more volume, with the shape and atoms relaxed", "program": "The DFT code, with our own scripts for the modes and their slopes", "known_error": "In our tests on 14 insulators without moments, half of 62 measured slopes, all under 10 cm⁻¹ per GPa, were met within 0.4, and nine in ten within 1.1."}, "notes": ["A Grüneisen parameter is −d ln ν/d ln V, and a slope is that times the frequency over the bulk modulus, both at zero pressure and 0 K.", "Under 50 cm⁻¹ neither a Grüneisen parameter nor a slope counts as a value, since a small error in the forces can change them much.", "In our tests, two codes' Grüneisen parameters differed by up to 0.15 for lines above 170 cm⁻¹, and mostly by up to 0.4 for those from 90 to 150, and none under 90 was compared. For a line near 90 cm⁻¹ that pressure softens fast, they were −5.9 and −4.4.", "Polar modes are taken at their transverse frequencies.", "The cell's angles change too, so the axes' changes needn't add up to the volume's.", "The values leave out spin–orbit coupling.", "The remaining notes are on the crystal's structure and ground state.", "Without spin–orbit coupling, a narrow gap in r²SCAN+rVV10 of a compound of Sb, Te, Hg or Tl can be too wide as well as too narrow."], "caution": "The crystal's structure or ground state is in some doubt; see the notes after the results.", "values": {"highest_mode_slope_cm-1_per_GPa": 2.3, "highest_mode_gruneisen_parameter": 0.17, "least_gruneisen_parameter_of_modes_from_50_cm-1": -0.2, "modes": [{"frequency_cm-1": 44, "symmetry": "Au", "allowed_in": "infrared", "gruneisen_parameter": null, "slope_cm-1_per_GPa": null, "kinetic_energy_and_motion": "Te 84%, Ga 16%"}, {"frequency_cm-1": 47, "symmetry": "Bu", "allowed_in": "infrared", "gruneisen_parameter": null, "slope_cm-1_per_GPa": null, "kinetic_energy_and_motion": "Te 85%"}, {"frequency_cm-1": 50, "symmetry": "Ag", "allowed_in": "Raman", "gruneisen_parameter": null, "slope_cm-1_per_GPa": null, "kinetic_energy_and_motion": "Te 76%, Ga 24%"}, {"frequency_cm-1": 64, "symmetry": "Au", "allowed_in": "infrared", "gruneisen_parameter": 2.0, "slope_cm-1_per_GPa": 6.5, "kinetic_energy_and_motion": "Te 96%"}, {"frequency_cm-1": 66, "symmetry": "Bg", "allowed_in": "Raman", "gruneisen_parameter": -0.2, "slope_cm-1_per_GPa": -0.7, "kinetic_energy_and_motion": "Te 63%, Ga 37%"}, {"frequency_cm-1": 85, "symmetry": "Ag", "allowed_in": "Raman", "gruneisen_parameter": 0.5, "slope_cm-1_per_GPa": 2.0, "kinetic_energy_and_motion": "Te 72%, Ga 28%"}, {"frequency_cm-1": 90, "symmetry": "Bu", "allowed_in": "infrared", "gruneisen_parameter": 0.5, "slope_cm-1_per_GPa": 2.4, "kinetic_energy_and_motion": "Te 96%"}, {"frequency_cm-1": 103, "symmetry": "Bg", "allowed_in": "Raman", "gruneisen_parameter": 0.5, "slope_cm-1_per_GPa": 2.8, "kinetic_energy_and_motion": "Te 100%"}, {"frequency_cm-1": 116, "symmetry": "Ag", "allowed_in": "Raman", "gruneisen_parameter": 0.3, "slope_cm-1_per_GPa": 1.9, "kinetic_energy_and_motion": "Te 99%"}, {"frequency_cm-1": 117, "symmetry": "Bu", "allowed_in": "infrared", "gruneisen_parameter": 0.2, "slope_cm-1_per_GPa": 1.1, "kinetic_energy_and_motion": "Te 92%"}, {"frequency_cm-1": 137, "symmetry": "Ag", "allowed_in": "Raman", "gruneisen_parameter": 0.4, "slope_cm-1_per_GPa": 2.6, "kinetic_energy_and_motion": "Te 97%"}, {"frequency_cm-1": 143, "symmetry": "Bu", "allowed_in": "infrared", "gruneisen_parameter": 0.4, "slope_cm-1_per_GPa": 2.8, "kinetic_energy_and_motion": "Te 98%"}, {"frequency_cm-1": 161, "symmetry": "Ag", "allowed_in": "Raman", "gruneisen_parameter": 0.5, "slope_cm-1_per_GPa": 4.3, "kinetic_energy_and_motion": "Ga 67%, Te 33%; stretches Ga–Te"}, {"frequency_cm-1": 163, "symmetry": "Au", "allowed_in": "infrared", "gruneisen_parameter": 0.5, "slope_cm-1_per_GPa": 4.4, "kinetic_energy_and_motion": "Ga 62%, Te 38%; stretches Ga–Te"}, {"frequency_cm-1": 166, "symmetry": "Bg", "allowed_in": "Raman", "gruneisen_parameter": 0.5, "slope_cm-1_per_GPa": 4.6, "kinetic_energy_and_motion": "Ga 63%, Te 37%; stretches Ga–Te"}, {"frequency_cm-1": 203, "symmetry": "Bu", "allowed_in": "infrared", "gruneisen_parameter": 0.1, "slope_cm-1_per_GPa": 1.1, "kinetic_energy_and_motion": "Ga 64%, Te 36%; stretches Ga–Te"}, {"frequency_cm-1": 232, "symmetry": "Bu", "allowed_in": "infrared", "gruneisen_parameter": 0.28, "slope_cm-1_per_GPa": 3.4, "kinetic_energy_and_motion": "Ga 71%, Te 29%; stretches Ga–Te"}, {"frequency_cm-1": 250, "symmetry": "Ag", "allowed_in": "Raman", "gruneisen_parameter": 0.17, "slope_cm-1_per_GPa": 2.3, "kinetic_energy_and_motion": "Ga 77%, Te 23%; stretches Ga–Te"}], "bulk_modulus_GPa": 19, "percent_change_of_axes_for_1_percent_of_volume": {"a": 0.54, "b": 0.08, "c": 0.53}}, "structure": {"cell": {"a": 13.363, "b": 4.172, "c": 9.955, "beta": 126.14}, "sites": [["Ga", "4i", 0.3773, 0, 0.5954], ["Te", "2a", 0, 0, 0], ["Te", "4i", 0.1819, 0, 0.6084], ["Te", "4i", 0.4085, 0, 0.1226]], "relaxed_in": "r²SCAN+rVV10", "starting_structure": "a calculated one from the Alexandria database"}, "ground_state": {"method": "r²SCAN+rVV10", "program": "dft", "energy_above_hull_meV_per_atom": 7, "magnetic_order": "none"}, "notes_on_the_results": {"notes": ["A separate calculation of its harmonic spectrum, by frozen waves, found no imaginary mode at its own wavevectors.", "The remaining notes are on the crystal's structure and ground state.", "The crystal lies 7 meV per atom above another structure of this formula, one from the Materials Project in space group I4/m."]}, "run_times": {"this_property": ["r²SCAN+rVV10 relaxation in a fixed cell, 9 runs (7 atoms, 180 k-points): from 8 s (1 step) to 22 s (5 steps) on 16 vCPUs (AMD EPYC), summing to 2.0 min.", "r²SCAN+rVV10 finite-difference Γ-point phonons with their ground state, 4 runs (7 atoms): from 29 s (108 k-points) to 5.5 min (432 k-points) on 16 vCPUs, summing to 11 min.", "Together these used 3.4 vCPU-hours."]}}